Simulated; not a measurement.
{"formula": "NbV3O10", "space_group": "P-4m2", "property": "point defect", "of": {"defect": "V vacancy", "site_is_one_of": [["V", "1b", 0.5, 0.5, 0], ["V", "2g", 0, 0.5, 0.1527]]}, "method": {"name": "r²SCAN+rVV10 supercell at one k-point, searched from several starting structures in PBEsol, corrected for its size, and set against HSE06's band edges", "program": "VASP 6.6.1, with our DFT code for the band edges and the permittivity, and pydefect 0.10.1 for the correction"}, "notes": ["Each charge's spin was chosen at a k-point that splits degenerate levels, and in PBEsol unless another came close there, so a higher one may be the true one. Only the nearest neighbours are listed, so longer bonds may be left out.", "The remaining notes are on the crystal's structure and ground state.", "The gap in r²SCAN+rVV10 is typically 20 to 30% too narrow, by our tests."], "caution": "Some of these results are doubtful; see the notes after them.", "values": {"stable_charges": null, "transition_levels": null, "formation_energy_with_fermi_level_at_valence_band_top_eV": null, "formation_energy_with_fermi_level_in_mid_gap_eV": null}, "structure": {"cell": {"a": 6.606, "c": 4.111}, "sites": [["Nb", "1a", 0, 0, 0], ["V", "1b", 0.5, 0.5, 0], ["V", "2g", 0, 0.5, 0.1527], ["O", "2g", 0, 0.5, 0.7663], ["O", "4j", 0.2278, 0, 0.7417], ["O", "4k", 0.2836, 0.5, 0.2299]], "relaxed_in": "r²SCAN+rVV10", "starting_structure": "a calculated one from the Materials Project"}, "ground_state": {"method": "r²SCAN+rVV10", "program": "our DFT code", "energy_above_hull_meV_per_atom": 98, "magnetic_order": "none"}, "notes_on_the_results": {"notes": ["By its imaginary polar vibration the perfect crystal would distort at 0 K, and these numbers are for the undistorted form.", "Charges from +1 to −5 were calculated, in a supercell of 84 atoms whose images lie 10.2 Å apart. There, at one mean-value k-point, away from Γ, VASP relaxed 37 defect structures with PBEsol, and then, with r²SCAN+rVV10, the best at each charge that the defect held. A relaxation stops, often at its first step in the second functional, once it is predicted to gain under 4 meV more in the first or 8 meV in the second, and that gain is counted. One that runs out of steps may have up to 50 meV left. The size correction (after Kumagai and Oba) uses a static permittivity taken as 4 to over 200 by axis. In our DFT code's perturbation theory with r²SCAN a polar vibration is imaginary, at 53i cm⁻¹, so the crystal has no static permittivity of its own, and that vibration is taken as real and very soft.", "The band edges are HSE06's, by our DFT code, 2.6 eV apart. Aligned by the mean electrostatic potential, HSE06's valence-band top lies 0.61 eV below r²SCAN+rVV10's, and its conduction-band bottom 0.54 eV above r²SCAN+rVV10's, whose gap is 1.46 eV with the supercell's settings. Unless it is said below, a deep level stays put while those edges move, so its depth changes by that edge's shift.", "The defect's levels aren't settled, since at a charge of 0, −1 and −3 the whole cell rearranged. Started from the same rearrangement, the perfect supercell falls by 0.93 eV in PBEsol, so at the search's rough settings the crystal itself isn't stable.", "The study goes on without counting those runs of the defect, so none of the numbers below is settled. As the Fermi level rises through the gap, the defect's charge goes from +1 to −1, then −5. (+1/−1) lies 1.35 eV above the valence-band top and 1.26 eV below the conduction-band bottom. It takes more than one electron at once, but there the charge 0 lies 0.06 eV higher, so near that a negative U isn't shown. (−1/−5) lies 1.93 eV above the valence-band top and 0.68 eV below the conduction-band bottom. It takes more than one electron at once (negative U), and there the charge −2 lies 2.96 eV higher, −3 lies 1.89 eV higher and −4 lies 1.08 eV higher.", "At a charge of −5, its 4 nearest O (at first 1.71 Å away) move about 0.15 Å outwards. At a charge of −1, with two unpaired electrons and 98% of the atoms' spin on two O, its 4 nearest O (at first 1.71 Å away) move by up to 0.3 Å outwards and 0.7 Å inwards, and two O have formed a bond of 1.22 Å. At a charge of +1, one O atom nearby moves 2.0 Å, into the empty site, and then has 2 O at 1.26 to 1.31 Å.", "Formation energy, not settled: 4.82 eV with the Fermi level in mid-gap (3.52 eV at the valence-band top and 0.90 eV at the conduction-band bottom), under the conditions of growth that favour the defect most, with a chemical potential, counted from the element at 0 K, of −6.02 eV for V, in equilibrium with O₂ gas at 1000 K and 1 bar and solid V₂O₅ from our own calculations. Under the conditions that favour it least, it costs 0.64 eV more. These energies put the crystal 98 meV per atom above its competing phases of other formulas, so it is taken as level with them, which narrows the chemical potentials' range or fixes them.", "At a charge of 0 the defect can capture an electron from the conduction-band bottom, which frees 1.32 eV. Its luminescence isn't settled, since with the atoms held the charge of −1 didn't stay on the defect, so these numbers are only for information. The atoms then move, by 5.8 amu^½ Å in mass-weighted distance, and give 1.15 eV to phonons, so the emission peaks at 0.17 eV. Of that relaxation, 0.13 eV is the correction for the cell's size, mostly for the ions' polarisation beyond it. The motion and its forces are only those within the cell. By the forces that set off that motion, the phonons' mean energy is 22 meV, and so the Huang–Rhys factor is 53. That makes the band 0.37 eV wide at half its height in the cold, and 0.59 eV at 300 K. The two states' parabolas cross 0.01 eV up, which is the classical barrier to capture without light. Any error in HSE06's gap passes into these energies. This capture is at the level (0/−1), 1.29 eV above the valence-band top and 1.32 eV below the conduction-band bottom. That isn't among the levels above, since the state at a charge of 0 misses being stable by 0.06 eV where it comes nearest. In that state, with one unpaired electron and 92% of the atoms' spin on two O, one O atom nearby moves 1.6 Å, into the empty site, and then has 2 O at 1.26 to 1.52 Å, while one other O atom moves 0.9 Å towards the site.", "At a charge of 0, −1, −2 and −3 at least one starting structure didn't settle, or rearranged the whole cell, and is left out. It didn't settle on every site, so a lower one may have been missed. At a charge of −3 or above, the vacancy's holes can bond the anions around it in many ways. So further starting structures brought those anions together, or moved one towards the empty site. The most promising new structures, if any, were also relaxed in r²SCAN+rVV10, and count where it finds them clearly lower. A still lower one isn't ruled out. At a charge of −5 the correction for the cell's size is 1.2 eV. It takes the charge as a point, and hasn't been tested here at so high a charge, so what rests on that state is less sure than usual.", "These further numbers aren't settled. States at a charge of 0, −1 and −3 aren't counted, since the whole cell rearranged. If they are counted, then by r²SCAN+rVV10's own states, at +1, 0, −1, −2, −3, −4 and −5, (+1/0) lies 0.81 eV above the valence-band top, (0/−1) lies 1.14 eV below the conduction-band bottom, (−1/−3) lies 1.06 eV below the conduction-band bottom and (−3/−5) lies 0.09 eV below the conduction-band bottom. A rearranged cell's energy may include the 0.93 eV that the perfect supercell gains too. The formation energy in mid-gap is then 4.33 eV, under the conditions of growth that favour the defect most."], "on_the_method": {"known_error": "This sort of defect wasn't checked systematically, but donors' levels deeper than 0.1 eV were 0.4 eV from measured ones on average, and anion vacancies' 0.6 eV; formation energies were 0.5 eV off for Schottky and Frenkel pairs, nearly all in halides, and a like calculation of neutral oxygen vacancies was 0.8 eV off."}}, "run_times": {"this_property": ["Our DFT code, r²SCAN single point, 2 runs (14 atoms): 7 s (48 k-points) and 15 s (192 k-points) on 4 vCPUs (AMD EPYC).", "Our DFT code, r²SCAN single point with band energies, 2 runs (14 atoms, 48 k-points): 9 s (bands at 3 k-points) and 16 s (bands at 60 k-points) on 4 vCPUs (AMD EPYC).", "Our DFT code, HSE06 single point (14 atoms, 54 k-points): 27 s on 16 vCPUs (AMD EPYC).", "Our DFT code, r²SCAN single point with band energies (14 atoms, 108 k-points, bands at 4 k-points): 16 s on 4 vCPUs (Intel Xeon Platinum 8175M).", "Our DFT code, r²SCAN DFPT Γ-point phonons, permittivity and Born charges with their ground state (14 atoms, 80 k-points, further k-points of its own for the field's response): 2.0 min on 4 vCPUs (Intel Xeon 6975P-C).", "pydefect, finite-size charge corrections, 46 runs: 2 to 11 s each on 4 vCPUs, summing to 5.0 min.", "Its runs, timed or not, include those on the perfect crystal, and any on an element, but not those behind its hull of competing phases."]}}